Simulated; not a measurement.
{"formula": "Fe3Pt", "space_group": "Pm-3m", "property": "surface energy and work function", "of": {"face": "(1 1 0)", "termination": "half a plane of Fe, with FePt at 1.32 Å beneath it as cut"}, "method": {"name": "r²SCAN on a slab", "program": "dft", "known_error": "In our r²SCAN tests on four faces of Fe and Ni, work functions were 0.25 to 1.0 eV too low, and Fe's mean surface energy matched measurement; other magnets' are untested."}, "notes": ["The slab was started in the crystal's magnetic order, and no other was tried at the face.", "The surface stress is rough: in our test on one face of a metal, it went from 0.8 to 1.9 N/m with the mesh and the thickness.", "The moments are sizes, for each element's outermost atoms, however deep those lie. Each is within a sphere whose radius is about 0.4 of its atom's shortest bond, so a change in that bond at the face changes the value by that alone.", "The cut leaves half of one plane on each side, and a face that ends in a whole plane can have very different values.", "The cut breaks 30.2 Fe–Fe (2.65 Å) and 30.2 Fe–Pt (2.65 Å) bonds per nm², for the two new faces together.", "The slab is bare and stoichiometric. A learned potential (PET-OMat) chose its cut and starting positions, from which r²SCAN relaxed it. A reconstruction may have been missed, and no other thickness was tried.", "The values leave out spin–orbit coupling.", "The remaining notes are on the crystal's structure and ground state.", "A real form can lie above another if it is made at high pressure or temperature. DFT can also misrank two forms, as r²SCAN puts rutile above anatase, and hcp Co above bcc.", "r²SCAN puts the magnetic metals Cr, Fe and Co too low in energy beside many of their compounds, so one that has been made can seem unstable, most of all where that element is among its competing phases.", "r²SCAN can give a metal moments that are too large, or that the real one lacks, and can choose the wrong order."], "caution": "The crystal's structure or ground state is in some doubt; see the notes after the results.", "structure": {"cell": {"a": 3.746}, "sites": [["Fe", "3c", 0, 0.5, 0.5], ["Pt", "1a", 0, 0, 0]], "relaxed_in": "r²SCAN", "starting_structure": "a measured one from the Crystallography Open Database", "slab": {"atoms": 32, "thickness_A": 10.6, "surface_cell": {"a": 5.3, "b": 7.49, "gamma": 90.0}}}, "values": {"surface_energy_J_per_m2": 2.22, "work_function_eV": 4.28, "tensile_surface_stress_averaged_over_directions_N_per_m": 1.4, "outer_atoms_move_out_from_slab_middle_A": {"Fe": -0.31}, "moment_within_spheres_of_topmost_atoms_μB": {"Fe": 3.11, "Pt": 0.42}, "their_moment_within_spheres_in_the_crystal_μB": {"Fe": 3.11, "Pt": 0.38}}, "ground_state": {"method": "r²SCAN", "program": "dft", "energy_above_hull_meV_per_atom": 52, "magnetic_order": "ferromagnetic"}, "notes_on_the_results": {"notes": ["Another cut of this face gives 2.15 J/m², as the mean of its two sides.", "The remaining notes are on the crystal's structure and ground state.", "The crystal lies 52 meV per atom above another structure of this formula, one from Alexandria in space group Pm-3n."]}, "run_times": {"this_property": ["The learned potential PET-OMat, first guess at the structure, which DFT may not use (4 atoms): 7 s on 4 vCPUs (AMD EPYC).", "The learned potential PET-OMat, screening and relaxations of candidate slabs, 3 runs (at most 96 atoms): from 22 s (1 face) to 1.7 min (8 faces) on 16 vCPUs, summing to 2.6 min.", "r²SCAN relaxation in a fixed cell, 4 runs (spin-polarised, cell with vacuum): from 47 s (20 atoms, 49 k-points, 4 steps) to 11 min (32 atoms, 35 k-points, 6 steps) on 16 vCPUs, summing to 16 min.", "r²SCAN single point, 5 runs (spin-polarised): from 45 s (20 atoms, 121 k-points, cell with vacuum) to 3.1 min (32 atoms, 88 k-points, cell with vacuum) on 16 vCPUs (AMD EPYC), summing to 10 min.", "r²SCAN single point, 3 runs (4 atoms, spin-polarised): from 42 s (4,050 k-points) to 2.3 min (4,125 k-points) on 4 vCPUs (AMD EPYC), summing to 5.0 min.", "Together these used 7.9 vCPU-hours.", "These runs were for 4 cuts of its faces together."]}}